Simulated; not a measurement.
{"material": "amorphous La₅₀Bi₃₉Hf₁₁ oxide", "nominal_atomic_percent": {"Bi": 15.26, "Hf": 4.31, "La": 19.57, "O": 60.86}, "how_its_cells_were_made": "The learned potential PET-MAD-S 1.6 cooled 6 melts of about 98 atoms (starting temperature 4100 to 4400 K) at 89 to 280 K/ps, with its pressure corrected to DFT's, to 45% of their starting temperature, and then to 300 K in a few ps. VASP, in r²SCAN+rVV10 without spin, then relaxed each glass's atoms and volume at 0 K. Springs kept the hot anions from pairing. So fast a quench leaves more disorder than a real glass has, and the composition may really crystallise or unmix.", "cell": "Number 2 of 6. One cell's values scatter about the glass's.", "atoms_in_the_cell": {"Bi": 15, "Hf": 4, "La": 19, "O": 59}, "structure": {"method": "A learned potential's quench, last relaxed in r²SCAN+rVV10 by our DFT code.", "cubic_cell_side_angstrom": 11.771, "positions_angstrom": {"Bi": [[8.06, 1.12, 4.48], [7.83, 9.71, 9.21], [4.28, 6.81, 7.85], [6.16, 10.45, 0.65], [0.45, 1.28, 4.47], [4.19, 1.18, 6.54], [8.18, 7.37, 0.1], [10.77, 10.06, 3.19], [8.32, 6.61, 7.41], [4.26, 7.27, 4.22], [3.92, 1.42, 10.57], [11.53, 6.36, 1.1], [4.63, 3.63, 3.68], [10.86, 3.47, 10.14], [2.45, 5.5, 10.25]], "Hf": [[2.05, 8.77, 2.13], [11.7, 9.06, 10.41], [7.09, 2.06, 1.2], [9.45, 11.68, 0.54]], "La": [[7.9, 1.31, 9.1], [2.09, 4.13, 6.85], [4.14, 11.72, 3.28], [4.81, 6.92, 0.83], [1.85, 9.34, 6.5], [5.8, 4.33, 10.13], [2.26, 3.81, 1.47], [3.44, 9.6, 10.06], [0.57, 0.96, 8.4], [1.16, 0.09, 0.4], [7.94, 5.48, 3.24], [11.52, 6.84, 4.48], [10.14, 3.59, 6.36], [5.73, 10.06, 6.53], [11.67, 6.64, 8.22], [7.58, 9.36, 3.61], [6.44, 3.89, 6.59], [10.41, 3.06, 2.06], [10.03, 9.93, 6.71]], "O": [[3.52, 1.85, 4.65], [8.23, 5.33, 5.72], [2.15, 10.81, 2.39], [6.22, 2.24, 11.2], [3.49, 11.1, 5.78], [7.75, 11.01, 11.15], [6.56, 3.56, 4.27], [5.25, 5.86, 2.97], [6.67, 5.65, 8.28], [11.61, 7.08, 10.91], [6.0, 8.14, 4.98], [3.72, 4.68, 8.78], [9.26, 9.92, 1.76], [10.17, 2.01, 4.3], [5.57, 8.83, 11.3], [0.01, 8.49, 2.12], [4.18, 8.71, 2.57], [2.4, 6.79, 1.48], [1.8, 8.31, 4.17], [1.26, 9.08, 8.98], [0.32, 11.08, 6.73], [10.2, 2.28, 8.46], [0.23, 4.24, 0.57], [0.08, 5.27, 6.15], [0.46, 2.4, 6.24], [2.83, 1.82, 0.56], [4.52, 11.41, 11.55], [8.06, 2.05, 6.47], [8.98, 1.78, 11.69], [1.7, 9.38, 0.01], [7.77, 9.16, 7.02], [10.95, 0.56, 1.74], [7.2, 7.68, 1.93], [10.22, 5.01, 3.49], [6.12, 11.14, 4.41], [4.22, 4.42, 5.71], [3.87, 4.68, 11.65], [0.74, 4.25, 8.94], [8.08, 3.54, 2.0], [9.74, 5.24, 8.2], [2.37, 11.76, 9.94], [10.27, 8.6, 9.04], [10.93, 10.75, 11.16], [7.91, 0.4, 1.92], [5.42, 1.78, 2.32], [9.41, 5.98, 1.0], [3.9, 7.11, 9.98], [6.19, 2.73, 8.51], [3.97, 9.01, 7.75], [2.7, 1.88, 7.71], [0.95, 2.82, 3.09], [6.3, 11.15, 8.59], [9.7, 8.4, 4.22], [9.05, 11.03, 4.76], [11.54, 8.13, 6.41], [6.74, 5.91, 11.57], [0.25, 1.81, 10.63], [9.16, 11.18, 8.56], [2.22, 6.63, 7.45]]}}, "density": {"method": "The volume that VASP's r²SCAN+rVV10 gave after the learned potential's quench.", "known_error": "It was 4% from the measured density (root mean square) in 45 oxide glasses and dense films.", "g_per_cm3": 7.57}, "thermal_conductivity": {"method": "Calculated by the harmonic theory of Allen and Feldman, in r²SCAN+rVV10 without spin, by our plane-wave PAW DFT code. That relaxed the cell's atoms again at its volume, to 0.003 eV/Å, and found its force constants by perturbation theory, at 500 eV and Γ. They were interpolated to 4×4×4 wavevectors, with the long-ranged forces of the Born charges. A mode's diffusivity sums its couplings to the others by the heat flux, and we gave that sum's delta function a Gaussian's standard deviation of 0.8 meV, which is four spacings of the lower half of the modes. The modes have Bose–Einstein statistics, and the structure is frozen at every temperature. Anharmonicity, the long free paths of sound waves, any electrons' heat and a film's interfaces are left out.", "known_error": "It usually reads low, and it failed its check on films. For about 55 bulk oxide glasses at room temperature, it gave a median 0.8 of the measured value, and 0.65 to 1.1 for eight in ten. About a quarter of those were measured as diffusivities, which we multiplied by our own heat capacities. For 19 oxide and nitride films the median was 0.8 too, but that range was 0.5 to 1.6, and it predicted the changes between one laboratory's films no better than assuming none. In–Zn and In–Ga–Zn oxides read 0.45 to 0.75, and no oxide of Hf or Zr could be checked. Other temperatures are nearly unchecked, and the cold values can be much lower still, as Si₃N₄'s was at 100 K.", "cautions": ["Some of these results are doubtful; see the notes after them."], "at_300_k_w_per_m_k": 0.622, "along_x_y_and_z_at_300_k_w_per_m_k": [0.634, 0.609, 0.624], "by_temperature_w_per_m_k": {"100 K": 0.357, "150 K": 0.467, "200 K": 0.541, "250 K": 0.59, "300 K": 0.622, "400 K": 0.661, "500 K": 0.681, "600 K": 0.692}, "notes_on_the_results": {"cautions": ["In this cell, some interpolated modes away from Γ are imaginary, and are left out."]}}, "dielectric_response": {"method": "Perturbation theory in r²SCAN+rVV10 by our DFT code, on a shifted 2×2×2 mesh, with the ions' part from the harmonic modes at Γ. One soft mode can dominate that part in a cell.", "known_error": "These weren't themselves checked against measurements. In 356 oxide cells both constants were a median 2% above those of a method in VASP, whose static constant erred by about 25% against measured oxides. That one was 1.6 to 1.8 times too high for five of nine films with much La or Zr, and only 0.4 to 0.6 of the four highest measured constants, those of Nb₂O₅, SrTa₂O₆, LaLuO₃ and a bismuth borate.", "electronic_dielectric_constant": 4.74, "static_dielectric_constant": 26.4, "mean_born_charges_e": {"Bi": 3.63, "Hf": 4.76, "La": 4.21, "O": -2.6}}, "notes_on_the_results": {"remarks": ["1 of the 6 melts showed Bragg peaks at first, and ended amorphous only when cooled again, faster."]}, "run_times": ["r²SCAN+rVV10 relaxation, perturbation theory with a field and Allen–Feldman sums in our DFT code (97 atoms): 850 s on 16 vCPUs (AMD EPYC)."]}